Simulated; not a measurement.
{"fragment": "CH3CCH2", "formula": "C3H5", "face": "NiSi(111)", "about": "Part of a network of reactions for the thermal atomic layer deposition of NiSi on itself. The slab was cut from the crystal at rev-vdW-DF2's lattice (a = 5.156, b = 3.364, c = 5.600 Å), and is 8.2 Å thick, with its lowest 57% of atoms held and Ni and Si outermost. In rev-vdW-DF2 it had the lowest surface energy, by only 1 to 3%, of 39 endings of 9 low-index faces that aren't polar, each in its smallest cell, at chemical potentials midway between those of the film's equilibria with its two neighbouring solids. In rev-vdW-DF2's tests of this slab with Cl, CO and an adatom, a finer k-mesh than the energies' moved an energy of adsorption by up to 0.01 eV (0.8%), a wider cell (where the site was the same) by 0.009 eV (0.7%), and more held layers by 0.03 eV (2.3%), where the percentages are of those energies' mean size.", "method": "Plane-wave PAW DFT. rev-vdW-DF2 made the structures and vibrations, from starts that learned potentials proposed, and r²SCAN+rVV10, optB88-vdW and RPBE are single points on those structures. optB88-vdW is close kin to rev-vdW-DF2, so their agreement shows little, and RPBE has no dispersion, so it binds large fragments too weakly. A star marks what is adsorbed. Each fragment is alone in its cell on a clean face, where a film that grows is crowded and rough. Energies are electronic, with no zero-point energy unless they say so. The slab is Ni42Si48, with its lowest 51 atoms held, in a cell of 1.16 nm² by 25 Å, with a dipole correction. Its k-mesh is 2×2 shifted for structures and 3×3 shifted for energies, which are extrapolated from a Gaussian smearing of 0.2 eV. Each energy had a search for lower electronic states. rev-vdW-DF2's also tested for a magnet, and the other methods have spin only where it found one. Free molecules and solids were relaxed in rev-vdW-DF2 too, in cells and meshes of their own, and each method has one cutoff for them and the slab. Atoms count as bonded within 1.22 times the sum of their covalent radii plus 0.1 Å, and hollows of different stacking aren't told apart. Wavenumbers are with the slab held still, so by the reduced mass the stretch of a bond to one of its atoms is too low, by up to about half where that atom is much the lighter.", "search": "The learned potential PET-MAD relaxed 48 starts, which were made by docking it at random sites. It then tried 32 changes to the lowest. Another learned potential relaxed 96 more starts. DFT relaxed 2 of the proposed structures.", "known_errors": ["Against 9 binding energies of H, O and small molecules on Ru, Rh and Ir, derived from measurements, the mean absolute error was 0.33 eV (29% of the mean size) in rev-vdW-DF2, 0.49 (43%) in r²SCAN+rVV10, 0.33 (29%) in optB88-vdW and 0.29 (25%) in RPBE. In rev-vdW-DF2, all of them were too strong. RPBE's error is mostly that of NH₃ and two alkanes, which it binds too weakly or not at all. In rev-vdW-DF2, 7 differences between them of over 0.2 eV (0.61 on average) were 25% off, and 100% had the right sign. So rev-vdW-DF2 missed our pass mark (0.2 eV and 25%, with differences under 50% off and 85% right in sign). Trends between faces are barely tested. No measured case had a halogen, a precursor or a large ligand, or was on Mo or a compound.", "A random 75 early fragments were searched again, about three times as hard and from another seed. In rev-vdW-DF2 that found a state over 0.1 eV lower (3% of a mean formation energy) in 6 of them, by at most 0.8 eV. The larger ones among them had had about 50 to 65 starts on PET-MAD, where later ones have 112."], "first_starts_that_became_something_else_on_PET-MAD": {"CH3CCH* + H*": 2}, "formation_energy_eV": {"reaction": "3 CH4(g) → CH3CCH2* + 3.5 H2(g)", "rev-vdW-DF2": 1.35, "r²SCAN+rVV10": 1.45, "optB88-vdW": 1.35, "RPBE": 2.37, "range": "1.02 eV, 63% of their mean size (0.10 eV without RPBE)", "signs": "agree"}, "in_rev-vdW-DF2": {"bonded": "C to 1 Si; C to 2 Si", "bonds_to_the_slab_Å": {"C1–Si(s)": [1.93], "C4–Si(s)": [1.95, 1.97]}, "own_bonds_Å": {"C1–H2": 1.11, "C1–H3": 1.1, "C1–C4": 1.55, "C4–C5": 1.52, "C5–H6": 1.1, "C5–H7": 1.1, "C5–H8": 1.1}, "bader_charge_e": -1.74, "bader_charges_e": {"C1": -0.63, "H2": 0.02, "H3": 0.02, "C4": -1.17, "C5": 0.03, "H6": 0.0, "H7": 0.01, "H8": -0.0}, "work_function_eV": {"clean": 4.92, "with_it": 4.57}, "largest_move_of_a_slab_atom_Å": 0.24, "poses_and_their_eV_above_it_on_the_structures_mesh": [["C to 1 Si; C to 2 Si", 0.0], ["C to 1 Si; C to 2 Si", 0.45]], "structure_Å": "C1 0.00 0.00 1.57; H2 -0.42 0.90 2.07; H3 0.67 -0.49 2.30; C4 -1.14 -0.96 1.14; C5 -1.93 -1.50 2.33; H6 -1.26 -2.07 3.00; H7 -2.38 -0.68 2.92; H8 -2.75 -2.16 2.02; Si(s) 0.97 0.51 -0.01; Si(s) -2.18 -0.11 -0.27; Si(s) -0.42 -2.22 -0.18"}, "run_times": ["a search for a fragment's poses with the learned potential PET-MAD (98 atoms): 335 s on 16 vCPUs (AMD EPYC).", "relaxations with a learned potential, and not DFT (98 atoms): 14 s on one shared H100.", "rev-vdW-DF2 relaxation of a slab, 3 runs (90 to 98 atoms): 40 to 106 s each on 16 vCPUs (AMD EPYC).", "rev-vdW-DF2 single point on a slab, with a search for lower electronic states, 3 runs (90 to 98 atoms): 27 to 255 s each on 16 vCPUs (AMD EPYC).", "r²SCAN+rVV10 single point on a slab, with a search for lower electronic states, 2 runs (90 to 98 atoms): 126 to 427 s each on 16 vCPUs (AMD EPYC, Intel Xeon).", "optB88-vdW single point on a slab, with a search for lower electronic states, 2 runs (90 to 98 atoms): 44 to 89 s each on 16 vCPUs (AMD EPYC, Intel Xeon).", "RPBE single point on a slab, with a search for lower electronic states, 2 runs (90 to 98 atoms): 29 to 107 s each on 16 vCPUs (AMD EPYC, Intel Xeon).", "rev-vdW-DF2 force constants of an adsorbate by finite differences in the DFT code, 2 runs (98 atoms): 344 to 581 s each on 16 vCPUs (AMD EPYC)."]}